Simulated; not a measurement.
{"material": "amorphous SiO₂/largely crystalline HfO₂ with an oxide layer of 75% Ti and 25% V", "family": "dipole layers between amorphous silica and largely crystalline hafnia", "design": {"dopant": "V", "codopant": "Ti", "share": 75}, "added_cations_1e14_per_cm2": {"Ti": 5.44, "V": 1.81}, "method": "Learned potentials made this structure. NEP89 quenched the two films, and PET-MAD relaxed them, and then, with every mass set to 25 u, melted the middle of the stack at 5000 K, held it at 3200 K for 4.5 ps, cooled it to 1400 K in 9 ps and then to 100 K, and relaxed it. r²SCAN at 500 eV (PAW, Γ point, dipole correction) then relaxed it for up to 12 steps, towards 0.12 eV/Å. Atoms tagged 0 stayed where the potentials put them, and those tagged 2 moved as one body. The undoped stacks' and crystalline oxides' values were calculated beforehand in the DFT code, with the same PAW files. A threshold shift is the vacuum step of a blank, which is the same stack with a layer of HfO₂, less this stack's.", "check_against_measurements": "This method missed its check: for six elements, differences between mean shifts were 0.32 V off, where 0.25 was allowed and predicting no change gives 0.44. That supports a large change's direction, and not its size. The other quantities are unchecked. Measured with Ti alone, in other stacks: about +0.25 V for 1 nm of its oxide (Maeng et al., Applied Physics Letters 96, 082905, 2010). No measured shift was compared for V.", "limits": "There is no silicon channel, gate metal or fixed charge, and the layer was put at the interface by hand. The potentials have no explicit long-range electrostatics. PET-MAD's energies favour large dipoles more than r²SCAN's do, so it probably exaggerates differences between layers. The slab's free faces can set its gap. The melt's height is fixed by an assumed volume for each oxide, which the added thickness mostly repeats.", "note": "This is one small glass. Its step scatters from glass to glass by 0.6 to 1.2 V, depending on the layer, so only the mean of many is a prediction. A state's shares are as the DFT code divides it among the atoms, and another division would give other shares.", "zero_of_the_shifts": "The blank only adds HfO₂ to HfO₂, which should shift nothing, yet its vacuum step lies 0.26 ± 0.05 V from that of the stack with no layer, for an unknown cause. So the zero of these shifts is unsure by about that much, and those from the blank were mostly more negative than the measured ones. This layer's mean shift is negative from the blank and positive from the stack with no layer, so the calculation doesn't show which way it moves a threshold.", "threshold_shift_of_all_cells_V": {"mean": -0.18, "standard_error": 0.066, "cells": 126, "mean_from_the_stack_with_no_layer": 0.095}, "r2SCAN": {"vacuum_step_hafnia_less_silica_eV": -1.358, "slab_gap_eV": 2.214, "highest_filled_state_shares": {"Si": 0.01, "O": 0.95, "Hf": 0.03, "V": 0.01, "Ti": 0.01}, "lowest_empty_state_shares": {"Si": 0.0, "O": 0.25, "Hf": 0.02, "V": 0.72, "Ti": 0.02}, "threshold_shift_V": -0.483, "largest_force_left_eV_per_angstrom": 0.066, "dopants": {"Ti": {"effective_coordination_number": 4.08, "oxygen_bond_angstrom": 1.84, "share_of_its_oxygens_on_Si": 0.42, "share_of_its_oxygens_on_Hf": 0.42}, "V": {"effective_coordination_number": 4.09, "oxygen_bond_angstrom": 1.779, "share_of_its_oxygens_on_Si": 0.0, "share_of_its_oxygens_on_Hf": 0.7}}, "Si_O_Si_bridges": 40, "oxygens_on_one_Si": 16, "O_O_bonds": 0}, "structure_from_the_learned_potentials": {"cell_angstrom": [10.5, 10.5, 29.0], "elements": "Si O O O O Si Si O O O Si O Si O O Si Si O Si Si O O O O O O O Si O O Si O O O O O O O Si O Si Si O O Si O Si O O O O Si O O O O Si O O O Si O O Si O O Si O O Si Si Si O O O O Hf O O Hf Hf O O O O O Hf O O O O O Hf O O O Hf O O O O O O Hf O O Hf Hf Hf O O O O O Hf O O Hf Hf Hf O O Hf O O Hf O O O O Hf Hf O O Hf O Hf O Hf Hf O Hf Hf O V O Ti O O O O O Ti V O O O Ti O O Ti O O O Ti Ti O O O", "tags": "1111101001001000110101010100110100111100100110101001001000011110010110111121112112111211121211222122111121221212211111122222212121221122221222221111111111111111111111111", "positions_angstrom": [[0.374, 2.237, 16.06], [7.448, 9.393, 12.006], [3.66, 8.055, 11.787], [9.154, 7.653, 12.909], [0.608, 3.667, 15.32], [1.683, 9.349, 5.79], [9.169, 6.87, 9.461], [3.358, 4.165, 8.385], [4.925, 0.256, 5.547], [8.263, 8.056, 10.049], [9.61, 0.079, 5.974], [5.833, 0.377, 8.014], [2.892, 1.627, 11.217], [0.012, 7.313, 8.666], [5.95, 8.423, 5.218], [5.747, 9.278, 8.284], [8.685, 2.47, 9.864], [3.186, 3.101, 11.753], [7.364, 8.308, 6.062], [7.125, 3.225, 12.403], [2.105, 6.207, 7.633], [7.829, 4.655, 12.728], [8.967, 1.576, 5.796], [9.336, 1.062, 10.34], [4.511, 8.769, 7.338], [5.782, 9.109, 9.871], [7.072, 8.589, 7.645], [4.584, 9.181, 5.744], [7.28, 9.818, 16.189], [0.585, 4.734, 12.49], [1.116, 0.447, 8.095], [5.543, 3.367, 12.794], [8.209, 4.13, 6.486], [3.106, 8.949, 5.066], [9.146, 10.108, 14.014], [4.21, 5.489, 12.081], [7.41, 2.861, 10.81], [1.276, 1.42, 11.473], [8.014, 2.541, 6.718], [8.266, 6.064, 8.386], [4.976, 1.98, 16.814], [0.682, 6.831, 7.261], [0.907, 7.991, 6.183], [10.261, 9.685, 11.777], [6.891, 8.403, 10.826], [1.533, 2.036, 8.08], [8.956, 9.221, 12.637], [8.243, 2.182, 8.29], [1.513, 5.091, 10.011], [2.145, 10.183, 7.101], [6.48, 2.259, 6.31], [0.22, 0.385, 10.802], [10.131, 0.107, 7.531], [10.202, 5.732, 6.605], [9.3, 1.795, 15.923], [7.892, 6.78, 5.893], [8.597, 5.654, 6.836], [3.987, 2.076, 7.12], [8.492, 9.428, 5.654], [9.64, 6.008, 10.73], [4.074, 4.027, 12.71], [3.817, 6.421, 9.692], [9.891, 3.541, 10.172], [5.31, 1.259, 6.751], [0.48, 10.253, 5.095], [3.414, 1.731, 9.677], [3.064, 2.584, 8.318], [1.091, 10.295, 9.567], [6.062, 7.081, 11.292], [2.675, 5.5, 8.953], [4.43, 6.774, 11.172], [0.185, 4.777, 10.9], [4.016, 3.297, 16.834], [7.108, 2.573, 20.221], [1.941, 9.263, 22.12], [3.096, 4.203, 14.011], [0.057, 9.26, 18.328], [4.099, 0.734, 17.327], [8.94, 9.263, 22.118], [3.603, 9.484, 18.244], [1.972, 6.626, 19.692], [3.692, 8.937, 23.933], [8.888, 7.865, 17.826], [7.115, 4.649, 16.747], [0.086, 0.094, 20.19], [1.937, 1.29, 21.918], [0.058, 3.979, 18.745], [0.17, 5.404, 20.29], [3.578, 5.466, 20.31], [5.44, 4.012, 22.118], [7.312, 5.346, 20.276], [8.941, 4.015, 22.122], [5.451, 6.635, 19.86], [7.723, 2.023, 13.304], [3.69, 1.244, 23.873], [0.189, 6.496, 23.883], [3.692, 10.376, 22.402], [0.901, 2.419, 17.591], [7.191, 6.495, 23.878], [1.942, 4.015, 22.117], [1.845, 4.978, 18.433], [7.234, 0.114, 20.377], [1.688, 6.348, 15.215], [5.638, 1.16, 19.809], [0.193, 3.685, 23.932], [6.006, 2.258, 18.09], [5.44, 7.791, 23.508], [0.19, 10.378, 22.403], [7.749, 1.056, 15.008], [7.189, 3.685, 23.934], [9.008, 5.375, 18.294], [0.19, 8.939, 23.932], [8.938, 1.291, 21.922], [3.731, 0.188, 20.181], [7.202, 3.96, 18.66], [0.277, 2.628, 20.164], [8.885, 2.806, 18.431], [8.864, 1.346, 19.848], [8.883, 6.798, 19.795], [8.94, 7.791, 23.509], [8.942, 6.542, 21.924], [3.692, 6.495, 23.88], [5.44, 2.54, 23.508], [5.438, 1.29, 21.922], [0.19, 1.245, 23.875], [1.876, 1.385, 19.768], [7.189, 8.936, 23.933], [0.202, 7.862, 19.772], [5.438, 6.538, 21.925], [5.859, 9.848, 18.472], [8.94, 2.54, 23.508], [1.94, 7.792, 23.512], [3.883, 7.885, 19.549], [8.735, 10.284, 18.358], [0.191, 5.13, 22.409], [5.441, 9.262, 22.116], [3.691, 5.129, 22.407], [7.191, 1.244, 23.879], [8.045, 6.291, 16.532], [7.191, 5.127, 22.407], [1.939, 6.542, 21.927], [1.941, 2.54, 23.504], [7.192, 10.378, 22.405], [3.69, 3.686, 23.932], [7.285, 9.153, 17.763], [3.635, 0.439, 12.026], [5.462, 8.022, 15.261], [1.798, 10.372, 18.391], [4.035, 8.597, 16.488], [9.323, 5.807, 15.033], [3.662, 5.902, 17.095], [3.361, 2.744, 19.46], [1.399, 4.805, 14.198], [2.93, 7.047, 16.252], [1.985, 7.806, 17.81], [6.468, 7.609, 17.084], [7.036, 6.932, 14.677], [0.563, 10.003, 14.744], [5.148, 9.334, 14.009], [1.184, 1.134, 15.178], [3.616, 9.398, 13.003], [4.189, 6.93, 14.795], [5.96, 1.732, 15.563], [0.23, 9.288, 16.273], [3.64, 4.205, 18.385], [8.341, 6.176, 13.606], [2.035, 9.284, 13.923], [5.353, 4.945, 18.72], [7.114, 7.807, 19.688]]}, "structure_after_r2SCAN": {"cell_angstrom": [10.5, 10.5, 29.0], "elements": "Si O O O O Si Si O O O Si O Si O O Si Si O Si Si O O O O O O O Si O O Si O O O O O O O Si O Si Si O O Si O Si O O O O Si O O O O Si O O O Si O O Si O O Si O O Si Si Si O O O O Hf O O Hf Hf O O O O O Hf O O O O O Hf O O O Hf O O O O O O Hf O O Hf Hf Hf O O O O O Hf O O Hf Hf Hf O O Hf O O Hf O O O O Hf Hf O O Hf O Hf O Hf Hf O Hf Hf O V O Ti O O O O O Ti V O O O Ti O O Ti O O O Ti Ti O O O", "tags": "1111101001001000110101010100110100111100100110101001001000011110010110111121112112111211121211222122111121221212211111122222212121221122221222221111111111111111111111111", "positions_angstrom": [[0.314, 2.036, 15.937], [7.438, 9.321, 12.005], [3.67, 7.98, 11.761], [9.18, 7.56, 12.875], [0.568, 3.476, 15.224], [1.683, 9.349, 5.79], [9.177, 6.854, 9.457], [3.358, 4.165, 8.385], [4.925, 0.256, 5.547], [8.275, 8.044, 10.044], [9.61, 0.079, 5.974], [5.833, 0.377, 8.014], [2.893, 1.563, 11.202], [0.012, 7.313, 8.666], [5.95, 8.423, 5.218], [5.747, 9.278, 8.284], [8.682, 2.417, 9.854], [3.178, 3.036, 11.741], [7.364, 8.308, 6.062], [7.108, 3.101, 12.37], [2.105, 6.207, 7.633], [7.849, 4.513, 12.664], [8.967, 1.576, 5.796], [9.344, 1.014, 10.326], [4.511, 8.769, 7.338], [5.784, 9.098, 9.87], [7.072, 8.589, 7.645], [4.584, 9.181, 5.744], [7.244, 9.574, 16.096], [0.568, 4.632, 12.44], [1.116, 0.447, 8.095], [5.539, 3.279, 12.779], [8.209, 4.13, 6.486], [3.106, 8.949, 5.066], [9.117, 9.964, 13.988], [4.234, 5.405, 12.037], [7.385, 2.759, 10.779], [1.277, 1.361, 11.464], [8.014, 2.541, 6.718], [8.266, 6.064, 8.386], [4.89, 1.664, 16.703], [0.682, 6.831, 7.261], [0.907, 7.991, 6.183], [10.265, 9.628, 11.765], [6.886, 8.362, 10.8], [1.533, 2.036, 8.08], [8.954, 9.117, 12.592], [8.243, 2.182, 8.29], [1.507, 5.072, 9.993], [2.145, 10.183, 7.101], [6.48, 2.259, 6.31], [0.224, 0.333, 10.789], [10.131, 0.107, 7.531], [10.202, 5.732, 6.605], [9.228, 1.638, 15.824], [7.892, 6.78, 5.893], [8.597, 5.654, 6.836], [3.987, 2.076, 7.12], [8.492, 9.428, 5.654], [9.635, 5.966, 10.713], [4.077, 3.954, 12.691], [3.831, 6.402, 9.67], [9.881, 3.497, 10.14], [5.31, 1.259, 6.751], [0.48, 10.253, 5.095], [3.411, 1.698, 9.662], [3.064, 2.584, 8.318], [1.098, 10.256, 9.55], [6.074, 7.019, 11.232], [2.675, 5.5, 8.953], [4.447, 6.706, 11.151], [0.177, 4.728, 10.86], [3.919, 2.975, 16.73], [7.024, 2.24, 20.104], [1.87, 8.913, 22.011], [3.097, 4.12, 13.989], [-0.008, 8.957, 18.235], [4.026, 0.408, 17.21], [8.868, 8.913, 22.009], [3.527, 9.176, 18.165], [1.923, 6.307, 19.591], [3.62, 8.586, 23.824], [8.838, 7.573, 17.712], [7.075, 4.363, 16.627], [0.012, -0.252, 20.083], [1.866, 0.94, 21.809], [-0.011, 3.665, 18.655], [0.099, 5.064, 20.193], [3.512, 5.116, 20.194], [5.369, 3.661, 22.009], [7.244, 5.003, 20.158], [8.87, 3.664, 22.013], [5.393, 6.301, 19.757], [7.693, 1.882, 13.253], [3.619, 0.894, 23.764], [0.118, 6.146, 23.774], [3.621, 10.025, 22.293], [0.85, 2.171, 17.463], [7.119, 6.144, 23.769], [1.87, 3.664, 22.008], [1.779, 4.682, 18.33], [7.16, -0.221, 20.27], [1.605, 6.209, 15.108], [5.57, 0.834, 19.697], [0.122, 3.335, 23.823], [5.926, 1.945, 17.972], [5.369, 7.44, 23.399], [0.118, 10.027, 22.294], [7.698, 0.858, 14.916], [7.118, 3.335, 23.825], [8.964, 5.079, 18.171], [0.118, 8.588, 23.822], [8.867, 0.941, 21.813], [3.667, -0.15, 20.073], [7.123, 3.633, 18.526], [0.215, 2.289, 20.055], [8.818, 2.5, 18.354], [8.79, 1.023, 19.75], [8.822, 6.468, 19.69], [8.868, 7.441, 23.4], [8.87, 6.192, 21.815], [3.62, 6.144, 23.771], [5.368, 2.189, 23.399], [5.367, 0.94, 21.813], [0.119, 0.894, 23.766], [1.816, 1.066, 19.677], [7.117, 8.586, 23.824], [0.15, 7.52, 19.645], [5.367, 6.188, 21.816], [5.794, 9.535, 18.358], [8.869, 2.189, 23.399], [1.868, 7.442, 23.403], [3.818, 7.544, 19.46], [8.67, 9.986, 18.258], [0.12, 4.779, 22.3], [5.37, 8.911, 22.007], [3.62, 4.778, 22.298], [7.12, 0.893, 23.77], [8.01, 6.007, 16.429], [7.12, 4.776, 22.298], [1.868, 6.192, 21.818], [1.869, 2.189, 23.395], [7.12, 10.027, 22.296], [3.619, 3.335, 23.823], [7.229, 8.867, 17.643], [3.637, 0.374, 12.009], [5.432, 7.772, 15.164], [1.726, 10.075, 18.293], [4.021, 8.295, 16.423], [9.313, 5.614, 14.941], [3.581, 5.586, 16.948], [3.303, 2.412, 19.348], [1.372, 4.644, 14.137], [2.898, 6.793, 16.151], [1.959, 7.515, 17.704], [6.431, 7.33, 16.948], [7.017, 6.715, 14.56], [0.546, 9.783, 14.661], [5.135, 9.156, 13.98], [1.117, 0.933, 15.055], [3.622, 9.315, 12.972], [4.156, 6.696, 14.681], [5.872, 1.451, 15.446], [0.208, 9.055, 16.186], [3.56, 3.889, 18.276], [8.362, 6.04, 13.514], [2.067, 9.104, 13.905], [5.278, 4.635, 18.59], [7.049, 7.456, 19.545]]}, "run_times": ["melt and quench of 2 cells with the learned potential PET-MAD, 64 runs (169 atoms): 1,965 to 6,290 s each on 4 vCPUs (AMD EPYC, Intel Xeon).", "r²SCAN relaxation, 128 runs (169 atoms): 113 to 1,026 s each on 16 vCPUs (AMD EPYC, Intel Xeon).", "HSE06 single point, 4 runs (169 atoms): 698 to 1,092 s each on 16 vCPUs (AMD EPYC, Intel Xeon)."]}